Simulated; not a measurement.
{"defect": "N in place of Si", "passivant": "H", "place": "3.9 Å into the Si from interface 1, Si(001) under Si₂N₂O", "stack": "Si₂N₂O on Si(001)", "series": ["H beside an impurity on one Si site of Si (at Si97) in a stack of Si₂N₂O on Si(001), by the impurity"], "model": "The clean cell has 244 atoms and is 11.5 × 11.5 Å in the plane. It repeats 18 Å of Si and 10 Å of amorphous Si₂N₂O, with no vacuum. In the plane the Si has r²SCAN's lattice constant (a = 5.444 Å). The film is one small, fully bonded network of about 2.9 g/cm³, which stands in for the glass. The channel's atoms with one, two and three bonds to O or N number 2, 6 and 1 at interface 1, and 2, 6 and 1 at interface 2. The cell is one of 48 networks that were annealed by switching bonds under a model of springs, with eight H atoms on chosen sorts of site. The learned potential PET-MAD relaxed the lowest, and r²SCAN chose among eight for a low energy, a clean gap, a small field in the channel and a usual density. The first choice broke bonds as it aged, and this is a later one. The cell was aged until 47 anneals and pushes with PET-MAD proposed nothing that r²SCAN put 0.01 eV lower. r²SCAN then relaxed its atoms and its period. A real interface has many local structures, and this is only one.", "method": "Plane-wave PAW DFT in our DFT code, with waves that fade out about a cutoff of 510 eV and end at 561, the one k-point (¼, ¼, ¼) and 0.01 eV of Gaussian smearing. The meta-GGA r²SCAN and the screened hybrid HSE06 each relaxed all the atoms, at a fixed lattice. The learned potential PET-MAD, which knows no charge, relaxed 48 starts of the bare defect and 80 with the passivant, and proposed their forms. Rough neutral single points, and then the relaxed states' orbitals, suggested which charges could be stable with the Fermi level between about -0.2 and 1.4 eV on HSE06's scale below. No charge past ±4 was tried, nor past ±2 in a cell that differs from the clean one only by an O atom or an added H. r²SCAN relaxed the likeliest forms, and any that were built by rule, with the charge +1, 0, −1, −2 or −3 when bare and +2, +1, 0, −1 or −2 with the passivant. In each charge that the bare defect or the passivated one held, it also relaxed any new form among the lowest two that another learned potential found from those forms and 32 or more distortions. For the bare and the passivated defect that search had two rounds, whose starts and forms are counted together, repeats included. The second had more and other distortions, and handed up to twice as many forms to r²SCAN. In the end, in the model of the images, one Gaussian and its dipole were replaced, unless that gave a lower energy, by three Gaussian charges of either sign, at the defect's centre and 4 Å above and below it, which add up to its own and are fitted to the far atoms' potential. The forms were then ranked again. HSE06 relaxed the lowest of them, and further starts. Each charge's lowest state was then solved again with a free spin and a search for lower electronic states. A charge counts only if it stays at the defect, and its periodic images are removed by this study's own solution of Komsa and Pasquarello's model for layered dielectrics. The single points are only of the charges that HSE06 holds. So small a cell can't show a shallow level. A layer's band edges are calculated apart, in the same functional on a k-mesh, and lined up by the potential at its inner atoms. They are the bulk material's, and lack a thin layer's confinement, though a monolayer's are those of the lone sheet. A crystal's have r²SCAN's shift from spin–orbit coupling, which nothing else has, and a glass's lie in the tails of its bands. No energy has vibrations or temperature.", "known_errors": "Against 10 measured activation energies of H₂'s reaction with dangling bonds and of the H's loss, with zero-point terms, HSE06 was 0.35 eV off on average (16% of their size). That missed our marks, but beat predicting no change between like cases. The others' mean misses were: HISS 0.36 eV (17%), r²SCAN 0.39 eV (18%). At the Si and Ge of a channel, its barriers counted from H₂ in the gas were on average 0.33 eV too low (21%), and its energies to free an H atom 0.48 eV too high (18%). Some of the measured barriers count from H₂ dissolved in the oxide, which could move that first error by 0.1 eV (6%) either way. Those are all in Si, SiGe, SiC or SiO₂, and no other material's, passivant's or step's energy was checked. r²SCAN's anharmonic X–H stretches were on average 2.6% from 12 measured ones, some of them on free surfaces. That failed our check, as it did no better between like cases than predicting no change. Against 10 measured levels of dangling bonds at Si and SiC under SiO₂, HSE06 was 0.58 eV off on average (28% of the gap). That failed our check, as it did no better between like cases than predicting no change. On Si its +1/0 levels were on average 0.31 eV too low (28%), and its 0/−1 levels 0.13 eV too high (12%). On SiC those of a C adatom over a second-layer C, which may not be the measured centre, were 2.01 eV too high (62%). Against 46 measured levels of main-group defects in bulk crystals, placed in the middle of such stacks' channels, HSE06 gave a value for 43, and was 0.13 eV off on average (7% of the gap). That missed our marks, but beat predicting no change between like cases. Against 24 measured levels of transition metals placed likewise, HSE06 was 0.18 eV off on average (13% of the gap). That passed our check. Against 9 measured levels in insulators, which are less surely assigned, HSE06 gave a value for 7, and was 0.54 eV off on average (8% of the insulator's calculated gap), mostly too low. That missed our marks, but beat predicting no change between like cases. Against 36 measured valence offsets at insulators, HSE06 was 0.73 eV off on average (36% of their size), mostly too low. That missed our marks, but beat predicting no change between like cases. HSE06's isotropic hyperfine couplings were a median of 22% from 9 measured ones. That missed our marks, but beat predicting no change between like cases. A 4×4 k-mesh moved r²SCAN's formation energies of seven defects by up to 0.03 eV (about 1%) in a stack on Si that is 12 Å wide, and a Si vacancy's by 0.18 eV (about 5%) in one of 11 Å. The search for forms had one round unless the method says two, and it can miss a lower one, above all in a glass. After one round, a harder search put some charge over 0.1 eV lower in r²SCAN in 18 of 70 random defects, by 0.55 eV on average (19% of those formation energies) and up to 1.3. After two, a third round did so in 8 of 50 others, by 0.47 eV on average (23% of those formation energies) and up to 1.0. A state with fewer than two unpaired electrons had our DFT code's light search for lower electronic states, and its standard one lowered none of 180 such states. In 139 defects, VASP's r²SCAN levels on the same structures differed by 0.02 eV on average (0.8% of the first layer's HSE06 gap). In 73 cases drawn at random, a wider search from another seed found a passivated form over 0.1 eV lower in r²SCAN for 21, by up to 3.44 eV (74% of its binding energy). In 69 cases, VASP's r²SCAN binding energy on the same structures differed by 0.03 eV on average (0.5%).", "notes": ["The lone interstitial: In HSE06's charge +1 it brings the new bonds Si55–H245 and Si67–H245. In HSE06's charge −1 it brings the new bond Si58–H245.", "At a level outside the gap of Si, one of the two charges would in time give its carrier to those bands. It stays at the defect here, since this thin cell's gap is wider or its own atoms hold it."], "conventions": "Edges, levels and orbitals count from each functional's own valence edge of Si, where that layer comes nearest to the bare defect, though a lone interstitial inside that layer counts from the edge at its own place. A built-in field makes that edge vary with depth, which moves any energy that changes the charge. A binding energy is what it takes to remove the passivant, and a reaction energy is negative where passivation gives energy off. An energy at an edge or at mid-gap has the Fermi level there in Si, and each defect in its lowest held charge. Atoms keep their numbers in the clean stack, added ones follow those, and z runs across the layers. Each near atom is at its periodic image nearest the defect, so a bond may cross the cell's edge. An IAO charge is an atom's charge in our DFT code's intrinsic atomic orbitals.", "band_edges_eV": {"HSE06": {"Si": {"valence": 0.0, "conduction": 1.13}, "amorphous Si₂N₂O": {"valence": -1.49, "conduction": 3.52}}, "HISS": {"Si": {"valence": 0.0, "conduction": 1.41}, "amorphous Si₂N₂O": {"valence": -1.78, "conduction": 4.1}}, "TASK": {"Si": {"valence": 0.0, "conduction": 1.0}, "amorphous Si₂N₂O": {"valence": -1.38, "conduction": 3.92}}, "r²SCAN": {"Si": {"valence": 0.0, "conduction": 0.76}, "amorphous Si₂N₂O": {"valence": -1.13, "conduction": 2.94}}, "G₀W₀ from HSE06, in the bulk crystal, on HSE06's scale, with no like correction to the defect's levels": {"known_error": "G₀W₀'s edges aren't shown to be better than the hybrids'. It has no vertex terms or vibrations, its gap of Si is 1.41 eV, or 26% over the 1.12 measured at room temperature, and a start from r²SCAN made seven crystals' gaps 6 to 15% narrower.", "Si": {"valence": -0.55, "conduction": 0.86}}}, "binding_energy_eV": {"against a free H atom": {"with both in charge +1": {"HSE06": 5.04, "HISS": 5.46, "r²SCAN": 5.0}, "with both in charge 0": {"HSE06": 3.88, "HISS": 4.01}, "at the valence edge": {"HSE06": 4.69, "HISS": 5.15, "r²SCAN": 4.41}, "at mid-gap": {"HSE06": 4.13, "HISS": 4.43, "r²SCAN": 4.03}}}, "effect on the gap of Si": {"bare, it has a deep level in the gap; with the passivant, it has a deep level in the gap": ["HSE06", "HISS", "TASK", "r²SCAN"]}, "lowest_held_charges_as_the_Fermi_level_rises_through_that_gap": {"bare": {"HSE06": ["0", "−1"], "HISS": ["0", "−1"], "TASK": ["0", "−1"], "r²SCAN": ["0", "−1"]}, "passivated": {"HSE06": ["+1", "0"], "HISS": ["+2", "+1", "0"], "TASK": ["+1", "0"], "r²SCAN": ["+1", "0"]}}, "charge_transition_levels_eV": {"bare": {"+1/0": {"HSE06": -0.34, "HISS": -0.32, "TASK": -0.63, "r²SCAN": -0.59}, "0/−1": {"HSE06": 0.79, "HISS": 1.1, "TASK": 0.59, "r²SCAN": 0.54}}, "passivated": {"+2/+1": {"HSE06": -0.08, "HISS": 0.02, "TASK": -0.36, "r²SCAN": -0.32}, "+1/0": {"HSE06": 0.81, "HISS": 1.12, "TASK": 0.67, "r²SCAN": 0.59}}}, "agreement_of_the_functionals": {"spread_of_the_binding_energy_at_mid-gap": "0.40 eV, or 10% of HSE06's binding energy", "all_give_the_reaction_with_the_elements_one_sign": true}, "bare_at_mid-gap_in_HSE06": [{"charge": "0", "net_spin_moment_mu_B": 1, "atoms": [{"atom": "N245", "bonds_angstrom": {"Si85": 1.854, "Si87": 1.855, "Si104": 1.89}, "bond_angles_degrees": [116.1, 117.7, 119.5], "iao_charge": -0.94}, {"atom": "Si105", "bonds_angstrom": {"Si95": 2.338, "Si109": 2.358, "Si114": 2.378}, "bond_angles_degrees": [103.3, 116.8, 126.5], "iao_charge": -0.15, "iao_charge_in_the_clean_stack": -0.13}], "new_bonds_angstrom": {"Si85–N245": 1.85, "Si87–N245": 1.86, "Si104–N245": 1.89}, "largest_move_of_a_host_atom_angstrom": {"within 5 Å": 0.44, "beyond": 0.16}, "hirshfeld_spins": {"Si105": 0.58}, "hyperfine_couplings_MHz": [{"atom": "Si105", "isotope": "Si-29", "isotropic": -207.2, "principal_values": [-353.1, -135.5, -133.0]}, {"atom": "Si102", "isotope": "Si-29", "isotropic": -36.7, "principal_values": [-46.0, -32.6, -31.5]}, {"atom": "Si109", "isotope": "Si-29", "isotropic": -23.3, "principal_values": [-25.7, -23.8, -20.4]}, {"atom": "N245", "isotope": "N-14", "isotropic": 16.9, "principal_values": [14.6, 14.9, 21.3]}], "localised_orbitals": [{"eV": 1.12, "spin": "down", "filling": 0.0, "share_on_the_near_atoms": 0.6, "largest_shares": {"Si105": 0.34, "N245": 0.06, "Si114": 0.05}}], "included_correction_for_periodic_images_eV": 0.0}], "passivated_in_HSE06": [{"charge": "+2", "net_spin_moment_mu_B": 0, "atoms": [{"atom": "N245", "bonds_angstrom": {"Si85": 1.843, "Si87": 1.85, "Si104": 1.875}, "bond_angles_degrees": [116.5, 117.7, 119.2], "iao_charge": -0.95}, {"atom": "H246", "bonds_angstrom": {"Si105": 1.487}, "iao_charge": -0.07}, {"atom": "Si100", "bonds_angstrom": {"Si92": 2.302, "Si115": 2.339, "Si93": 2.405}, "bond_angles_degrees": [110.8, 120.9, 123.9], "iao_charge": 0.22, "iao_charge_in_the_clean_stack": -0.09}, {"atom": "Si109", "bonds_angstrom": {"O237": 1.685, "N157": 1.758, "N166": 1.767, "Si105": 2.348}, "bond_angles_degrees": [94.9, 102.3, 109.2, 116.5, 116.8, 117.6], "iao_charge": 1.24, "iao_charge_in_the_clean_stack": 0.96}, {"atom": "N166", "bonds_angstrom": {"Si191": 1.699, "Si210": 1.725, "Si109": 1.767}, "bond_angles_degrees": [109.8, 122.4, 127.7], "iao_charge": -1.12, "iao_charge_in_the_clean_stack": -1.12}, {"atom": "Si185", "bonds_angstrom": {"O220": 1.616, "N140": 1.655, "N146": 1.662, "N167": 1.837}, "bond_angles_degrees": [95.8, 102.1, 110.4, 114.4, 115.2, 119.7], "iao_charge": 1.61, "iao_charge_in_the_clean_stack": 1.58}], "new_bonds_angstrom": {"Si85–N245": 1.84, "Si87–N245": 1.85, "Si105–H246": 1.49, "Si109–N166": 1.77, "N152–Si209": 2.04, "N167–Si185": 1.84}, "broken_bonds_angstrom": {"Si100–Si109": 4.23, "N166–Si185": 3.46}, "largest_move_of_a_host_atom_angstrom": {"within 5 Å": 1.47, "beyond": 1.59}, "localised_orbitals": [{"eV": 0.17, "spin": "both", "filling": 0.0, "share_on_the_near_atoms": 0.57, "largest_shares": {"Si100": 0.42}}], "included_correction_for_periodic_images_eV": 0.44}, {"charge": "+1", "net_spin_moment_mu_B": 1, "atoms": [{"atom": "N245", "bonds_angstrom": {"Si87": 1.849, "Si85": 1.851, "Si104": 1.871}, "bond_angles_degrees": [115.8, 118.9, 119.2], "iao_charge": -0.95}, {"atom": "H246", "bonds_angstrom": {"Si105": 1.483}, "iao_charge": -0.06}, {"atom": "Si100", "bonds_angstrom": {"Si92": 2.321, "Si115": 2.346, "Si93": 2.405}, "bond_angles_degrees": [105.8, 115.2, 118.7], "iao_charge": -0.04, "iao_charge_in_the_clean_stack": -0.09}, {"atom": "Si109", "bonds_angstrom": {"O237": 1.684, "N157": 1.757, "N166": 1.778, "Si105": 2.342}, "bond_angles_degrees": [95.8, 101.4, 107.7, 117.1, 117.5, 117.8], "iao_charge": 1.24, "iao_charge_in_the_clean_stack": 0.96}, {"atom": "N166", "bonds_angstrom": {"Si191": 1.695, "Si210": 1.725, "Si109": 1.778}, "bond_angles_degrees": [109.9, 122.2, 127.9], "iao_charge": -1.11, "iao_charge_in_the_clean_stack": -1.12}, {"atom": "Si185", "bonds_angstrom": {"O220": 1.613, "N140": 1.656, "N146": 1.659, "N167": 1.841}, "bond_angles_degrees": [95.6, 102.4, 110.2, 114.4, 115.8, 119.0], "iao_charge": 1.6, "iao_charge_in_the_clean_stack": 1.58}], "new_bonds_angstrom": {"Si85–N245": 1.85, "Si87–N245": 1.85, "Si105–H246": 1.48, "Si109–N166": 1.78, "N152–Si209": 2.05, "N167–Si185": 1.84}, "broken_bonds_angstrom": {"Si100–Si109": 3.88, "N166–Si185": 3.45}, "largest_move_of_a_host_atom_angstrom": {"within 5 Å": 1.45, "beyond": 1.61}, "hirshfeld_spins": {"Si100": 0.54}, "hyperfine_couplings_MHz": [{"atom": "Si100", "isotope": "Si-29", "isotropic": -251.7, "principal_values": [-388.3, -184.1, -182.7]}, {"atom": "Si89", "isotope": "Si-29", "isotropic": -36.2, "principal_values": [-46.4, -31.7, -30.5]}, {"atom": "Si106", "isotope": "Si-29", "isotropic": -37.1, "principal_values": [-44.2, -33.8, -33.4]}, {"atom": "H246", "isotope": "H-1", "isotropic": 11.1, "principal_values": [7.9, 9.1, 16.4]}], "included_correction_for_periodic_images_eV": 0.1, "near_atoms_angstrom": {"N245": [0.34, -0.78, -0.93], "H246": [-0.5, 0.91, 0.91], "Si104": [0.3, -2.13, 0.37], "Si85": [-1.26, -0.43, -1.78], "Si105": [0.29, 2.13, 1.17], "Si87": [1.93, -0.43, -1.82], "Si93": [-3.42, -0.26, -0.47], "Si114": [2.37, 1.51, 2.09], "Si112": [-1.59, -2.48, 2.07], "Si95": [0.33, 3.67, -0.61], "N128": [-1.38, -1.4, 3.46], "N123": [2.41, 0.07, 3.2], "Si100": [1.84, 0.69], "O237": [-1.39, 1.45, 3.58], "Si78": [2.15, 1.53], "Si94": [0.26, -4.09, -0.89], "Si76": [-1.56, -2.13, -3.44], "Si109": [-0.72, 2.93, 3.13], "Si77": [2.22, -2.19, -3.41], "Si92": [-3.52, 3.72, -0.66], "N146": [-0.13, -0.44, 5.33], "N157": [-1.81, 4.3, 2.99], "N166": [0.35, 3.46, 4.45], "Si210": [1.97, 3.97, 4.16], "Si115": [-5.28, 2.23], "O220": [2.11, 1.12, 5.79], "Si185": [0.69, 0.59, 6.34], "Si191": [-0.45, 3.32, 5.93], "N140": [-0.43, 1.77, 6.62], "N167": [1.35, -0.06, 7.93]}}, {"charge": "0", "net_spin_moment_mu_B": 0, "atoms": [{"atom": "N245", "bonds_angstrom": {"Si87": 1.846, "Si85": 1.858}, "bond_angles_degrees": [115.5, 119.2, 120.2], "iao_charge": -0.95}, {"atom": "H246", "bonds_angstrom": {"Si105": 1.476}, "iao_charge": -0.06}, {"atom": "Si100", "bonds_angstrom": {"Si92": 2.336, "Si115": 2.37, "Si93": 2.436}, "bond_angles_degrees": [97.0, 106.0, 107.9], "iao_charge": -0.28, "iao_charge_in_the_clean_stack": -0.09}, {"atom": "Si109", "bonds_angstrom": {"O237": 1.68, "N157": 1.76, "N166": 1.803, "Si105": 2.33}, "bond_angles_degrees": [97.5, 99.3, 104.7, 116.8, 118.9, 119.7], "iao_charge": 1.22, "iao_charge_in_the_clean_stack": 0.96}, {"atom": "N166", "bonds_angstrom": {"Si191": 1.69, "Si210": 1.723, "Si109": 1.803}, "bond_angles_degrees": [110.1, 122.3, 127.5], "iao_charge": -1.11, "iao_charge_in_the_clean_stack": -1.12}, {"atom": "Si185", "bonds_angstrom": {"O220": 1.611, "N146": 1.656, "N140": 1.657, "N167": 1.846}, "bond_angles_degrees": [95.6, 102.8, 109.8, 114.6, 116.5, 118.0], "iao_charge": 1.6, "iao_charge_in_the_clean_stack": 1.58}], "new_bonds_angstrom": {"Si85–N245": 1.86, "Si87–N245": 1.85, "Si105–H246": 1.48, "Si109–N166": 1.8, "N152–Si209": 2.06, "N167–Si185": 1.85}, "broken_bonds_angstrom": {"Si100–Si109": 3.45, "N166–Si185": 3.46}, "largest_move_of_a_host_atom_angstrom": {"within 5 Å": 1.41, "beyond": 1.64}, "localised_orbitals": [{"eV": 0.57, "spin": "both", "filling": 1.0, "share_on_the_near_atoms": 0.58, "largest_shares": {"Si100": 0.37}}], "included_correction_for_periodic_images_eV": -0.02}], "hydrogen's_vibrations_in_r²SCAN": {"charge": "+1", "stretches_with_only_that_bond's_atoms_moving_per_cm": [{"bond": "Si105–H246", "length_angstrom": 1.484, "with_H": {"harmonic": 2203, "anharmonic_fundamental": 2130}, "with_D": {"harmonic": 1585, "anharmonic_fundamental": 1547}}], "harmonic_modes_of_its_H_with_all_other_atoms_held_per_cm": [557, 650, 2168], "their_zero_point_energy_eV": {"H": 0.209, "D": 0.148}}, "higher_forms_with_the_passivant": {"charge +2": {"r²SCAN": [{"eV_higher": 2.41, "net_spin_moment_mu_B": 0, "new_bonds_angstrom": {"Si85–N245": 1.88, "Si87–N245": 1.84, "Si105–N245": 1.81, "Si105–H246": 1.5}, "broken_bonds_angstrom": {"Si105–Si109": 3.63}}, {"eV_higher": 2.49, "net_spin_moment_mu_B": 0, "new_bonds_angstrom": {"Si85–N245": 1.82, "Si105–N245": 1.82, "N245–H246": 1.02}}, {"eV_higher": 3.08, "net_spin_moment_mu_B": 0, "new_bonds_angstrom": {"Si85–N245": 1.79, "Si85–H246": 1.67, "Si93–H246": 1.66, "Si104–N245": 1.94}, "broken_bonds_angstrom": {"Si85–Si93": 3.32}}]}, "charge +1": {"r²SCAN": [{"eV_higher": 1.83, "net_spin_moment_mu_B": 1, "new_bonds_angstrom": {"Si85–N245": 2.02, "Si87–N245": 2.03, "Si104–N245": 2.07, "N245–H246": 1.04}}, {"net_spin_moment_mu_B": 1, "new_bonds_angstrom": {"Si85–N245": 1.81, "Si105–N245": 1.82, "N245–H246": 1.03}}, {"eV_higher": 2.26, "net_spin_moment_mu_B": 1, "new_bonds_angstrom": {"Si85–N245": 1.86, "Si87–N245": 1.83, "Si105–N245": 1.8, "Si105–H246": 1.5}, "broken_bonds_angstrom": {"Si105–Si109": 3.63}}, {"eV_higher": 2.61, "net_spin_moment_mu_B": 1, "new_bonds_angstrom": {"Si85–N245": 1.78, "Si85–H246": 1.68, "Si87–N245": 1.86, "Si93–H246": 1.66, "Si104–N245": 1.93}, "broken_bonds_angstrom": {"Si85–Si93": 3.32}}]}, "charge 0": {"r²SCAN": [{"eV_higher": 0.57, "net_spin_moment_mu_B": 0, "new_bonds_angstrom": {"Si85–N245": 1.85, "Si87–N245": 1.84, "Si104–N245": 1.89, "Si105–H246": 1.49}}, {"eV_higher": 1.1, "net_spin_moment_mu_B": 0, "new_bonds_angstrom": {"Si85–N245": 2.0, "Si87–N245": 2.0, "Si104–N245": 2.05, "N245–H246": 1.07}}, {"eV_higher": 1.23, "net_spin_moment_mu_B": 0, "new_bonds_angstrom": {"Si85–N245": 1.82, "Si87–N245": 1.82, "N245–H246": 1.03}}, {"eV_higher": 1.54, "net_spin_moment_mu_B": 0, "new_bonds_angstrom": {"Si85–N245": 1.8, "Si105–N245": 1.81, "N245–H246": 1.04}}, {"eV_higher": 1.99, "net_spin_moment_mu_B": 0, "new_bonds_angstrom": {"Si85–N245": 2.05, "Si104–N245": 2.15, "Si105–N245": 2.0, "N245–H246": 1.04}}]}}, "run_times": ["r²SCAN relaxation in our DFT code, 19 runs (244 to 245 atoms): 43 to 671 s each on 16 vCPUs (AMD EPYC, Intel Xeon, Intel Xeon 6975P-C).", "search of the defect's forms with the learned potential PET-MAD, 6 runs (244 to 245 atoms): 297 to 609 s each on 16 vCPUs (AMD EPYC, Intel Xeon).", "r²SCAN single point with a search for lower states in our DFT code (244 atoms): 87 s on 16 vCPUs (AMD EPYC).", "r²SCAN rough single points on the proposed forms in our DFT code, 17 runs (244 to 245 atoms): 28 to 182 s each on 16 vCPUs (AMD EPYC, AMD EPYC 9755, Intel Xeon, Intel Xeon 6975P-C).", "r²SCAN relaxation in our DFT code, 112 runs (244 to 245 atoms): 10 to 26 s each on one H100.", "relaxations with a learned potential, and not DFT, 23 runs (244 to 245 atoms): 5 to 15 s each on one shared H100.", "r²SCAN single point with a search for lower states in our DFT code, 20 runs (244 to 245 atoms): 11 to 25 s each on one H100.", "HSE06 relaxation in our DFT code (244 atoms): 251 s on 16 vCPUs (AMD EPYC).", "HSE06 single point with a search for lower states in our DFT code (244 atoms): 364 s on 32 vCPUs (AMD EPYC).", "HSE06 relaxation in our DFT code, 16 runs (244 to 245 atoms): 15 to 34 s each on one H100.", "HSE06 single point with a search for lower states in our DFT code, 9 runs (244 to 245 atoms): 29 to 44 s each on one H100.", "HISS single point with a search for lower states in our DFT code, 6 runs (244 to 245 atoms): 44 to 52 s each on one H100.", "HISS single point with a search for lower states in our DFT code (244 atoms): 365 s on 32 vCPUs (AMD EPYC).", "TASK single point with a search for lower states in our DFT code, 6 runs (244 to 245 atoms): 11 to 21 s each on one H100.", "TASK single point with a search for lower states in our DFT code (244 atoms): 93 s on 16 vCPUs (AMD EPYC).", "r²SCAN displacements of hydrogen in our DFT code (245 atoms): 906 s on 16 vCPUs (AMD EPYC 9755)."]}